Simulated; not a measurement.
{"formula": "UTeO5", "space_group": "Pbcm", "property": "one free layer's structure and bands, and the energy to peel it off the crystal", "method": {"name": "r²SCAN+rVV10, with HSE06 for the gap that is marked so", "program": "dft", "known_error": "In our tests its exfoliation energies lay within the wide scatter of measurements for three crystals and 35% under the one measurement for a fourth, the gaps of 11 monolayers were on average a fifth narrower than tunnelling spectra give on a substrate (which itself narrows them), and the ionisation energies of three dichalcogenides were within 0.15 eV of the usual values on a substrate, so that with the narrow gaps their affinities came out 0.4 to 0.6 eV too large, while wide-gap BN's ionisation energy was 1.5 eV too small. Those tests were all without HSE06."}, "notes": ["Energies are for each Å² that the layer has in the crystal.", "X lies along the layer's a, and Y along its b.", "The layer's other figures leave out spin–orbit coupling.", "The shortest contact between the crystal's layers is Te–O.", "The layer was relaxed with about 14 Å of vacuum between its images, keeping its symmetry, and wasn't tested for distortions or unstable vibrations.", "The space group and the ground state are the bulk crystal's, as are the sizes of the errors in the later notes, though their warnings about the method hold for the layer too.", "The remaining notes are on the crystal's structure and ground state.", "The crystal's relaxation began in space group Pca2_1 with 28 atoms in the primitive cell, and ended within 0.03 Å of the higher symmetry of space group Pbcm.", "Where empty 5f levels set the gap, that in r²SCAN+rVV10 can be far narrower than a hybrid functional's, and we haven't tested it against measurement.", "With spin–orbit coupling a gap in r²SCAN+rVV10 is usually too narrow, so it needn't be nearer the real one than the gap without."], "caution": "Some of these results are doubtful; see the notes after them.", "values": {"exfoliation_energy_meV_per_Å2": null, "exfoliation_energy_without_relaxing_the_layer_meV_per_Å2": 64.6, "layer_band_gap_eV": null, "layer_spacing_in_the_crystal_Å": 5.28, "shortest_contact_between_layers_Å": 2.8}, "structure": {"free_layer": {"layer_group_in_its_standard_setting": "pmma", "cell": {"a": 4.032, "b": 10.728, "gamma": 90.0}, "columns": ["element", "x", "y", "height_Å"], "atoms": [["U", 0.0, 0.0, 0.0], ["U", 0.0, 0.5, 0.0], ["Te", 0.5, 0.25, -1.392], ["Te", 0.5, 0.75, 1.392], ["O", 0.0, 0.5162, -1.764], ["O", 0.0, 0.9838, -1.764], ["O", 0.0, 0.25, -0.898], ["O", 0.5, 0.117, -0.176], ["O", 0.5, 0.383, -0.176], ["O", 0.5, 0.6169, 0.176], ["O", 0.5, 0.8831, 0.176], ["O", 0.0, 0.75, 0.898], ["O", 0.0, 0.0162, 1.764], ["O", 0.0, 0.4838, 1.764]], "relaxed_in": "r²SCAN+rVV10"}, "bulk_crystal": {"cell": {"a": 5.278, "b": 9.28, "c": 7.945}, "sites": [["U", "4a", 0, 0, 0], ["Te", "4d", 0.376, 0.2444, 0.25], ["O", "4c", 0.2453, 0.25, 0], ["O", "4d", 0.0783, 0.1262, 0.25], ["O", "4d", 0.2203, 0.4265, 0.25], ["O", "8e", 0.2823, 0.5983, 0.5533]], "relaxed_in": "r²SCAN+rVV10", "starting_structure": "a calculated one from the Materials Project"}}, "ground_state": {"method": "r²SCAN+rVV10", "program": "dft", "energy_above_hull_meV_per_atom": 0, "magnetic_order": "none"}, "notes_on_the_results": {"notes": ["As the free layer relaxes it breaks or forms bonds (U–U goes from 4.64 to 5.36 Å), so it's no longer the crystal's layer. The state of the free layer is in doubt, since its cell was still changing at our limit on its steps. So the relaxed layer's figures are unreliable, and none is given as a value. Its structure is given as its runs left it.", "The layer changes its shape when it's freed, with atoms moving by up to 1.1 Å.", "The layer's gap comes out indirect, with its valence top at Γ and its conduction bottom at X, but by under 0.1 eV, too little for the method to settle.", "In HSE06, by the DFT code, at the same positions and without spin–orbit coupling, the layer's gap is 4.20 eV, indirect by 0.15 eV. Spin–orbit coupling, which is left out, may narrow this gap, as it does those of UO₃'s forms by 0.4 to 1.0 eV (Wei et al., 2025). Without it, HSE06's gaps for four of those are 0.3 to 1.3 eV wider than the measured ones. A uranyl group also absorbs light from about 2.5 eV (Skrodzki et al., 2018, Sci. Rep. 8, 11629), by an excitation within the group, which a band gap leaves out. The crystal's gap in HSE06 is 3.95 eV.", "In the DFT code's r²SCAN+rVV10, the layer's gap is 2.28 eV with spin–orbit coupling and 2.62 eV without.", "The remaining notes are on the crystal's structure and ground state.", "The crystal's relaxation moved far from the starting structure."]}, "run_times": {"this_property": ["r²SCAN+rVV10 single point, 10 runs (28 atoms, 54 k-points): 10 to 37 s each on 16 vCPUs (AMD EPYC), summing to 3.0 min.", "r²SCAN+rVV10 single point, 3 runs (cell with vacuum): from 19 s (14 atoms, 8 k-points) to 45 s (28 atoms, 9 k-points) on 4 vCPUs (AMD EPYC), summing to 88 s.", "r²SCAN+rVV10 relaxation in a fixed cell, 11 runs (28 atoms, 9 k-points, cell with vacuum): from 19 s (5 steps) to 28 s (7 steps) on 16 vCPUs (AMD EPYC), summing to 4.1 min.", "r²SCAN+rVV10 single point with band energies, 4 runs (14 atoms, cell with vacuum): from 11 s (18 k-points, bands at 18 k-points) to 20 s (18 k-points, bands at 36 k-points) on 16 vCPUs (AMD EPYC), summing to 56 s.", "HSE06 single point with band energies (14 atoms, 12 k-points, bands at 2 k-points): 2.4 min on 32 vCPUs (AMD EPYC).", "HSE06 single point with band energies (28 atoms, 45 k-points, bands at 1 k-point): 4.0 min on 16 vCPUs (AMD EPYC).", "r²SCAN+rVV10+SOC single point with band energies, 2 runs (14 atoms, 8 k-points, cell with vacuum): 18 s (with a search for the band edges over many further k-points) and 19 s (bands at 13 k-points) on 16 vCPUs (AMD EPYC).", "Together these used 4.8 vCPU-hours."]}}